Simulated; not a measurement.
{"formula": "Mn(HSO4)2·H2O", "space_group": "P2_1/c", "property": "magnetic ground state among collinear orders", "method": {"name": "r²SCAN+U+rVV10 (U = 1.7 eV on Mn)", "program": "dft", "known_error": "On oxides and halides with a U in our tests, it told rightly whether a magnet has a net moment or is an antiferromagnet in 158 of 184, missed measured ordered moments by 0.3 μB on average, and gave an order to 10 of 11 that really have none. Its competing phases and elements may have used any of our builds. Put on one zero, their energies agreed within 0.13 meV per atom in nine of ten, but about one magnetic run in fifty ended in another state."}, "notes": ["The moments are spins alone, and a site's is that within a sphere whose radius is about 0.4 of its atom's shortest bond.", "In our tests on oxides of divalent Mn or Ni, the gap in r²SCAN with a U was mostly too narrow, by up to 1.8 eV."], "caution": "Some of these results are doubtful; see the notes after them.", "values": {"magnetic_order": "antiferromagnetic", "kind_of_order_is_decided_in_this_method": false, "net_moment_μB_per_formula_unit": 0.0, "site_moments_μB": {"Mn": [4.28, -4.28]}, "list_of_orders": [{"order": "the ground state's order (spins opposed in all of the Mn–Mn pairs at 4.94 Å, half at 4.96 Å, all at 4.99 Å and none at 7.83 Å)", "energy_meV_per_magnetic_atom": -0.2}, {"order": "spins opposed in all of the Mn–Mn pairs at 4.94 Å, half at 4.96 Å, all at 4.99 Å and all at 7.83 Å", "energy_meV_per_magnetic_atom": -0.2}, {"order": "spins opposed in all of the Mn–Mn pairs at 4.94 Å, 1/4 at 4.96 Å, none at 4.99 Å and all at 7.83 Å", "energy_meV_per_magnetic_atom": -0.2}, {"order": "spins opposed in all of the Mn–Mn pairs at 4.94 Å, 1/4 at 4.96 Å, none at 4.99 Å and none at 7.83 Å", "energy_meV_per_magnetic_atom": -0.2}, {"order": "parallel spins", "energy_meV_per_magnetic_atom": 0}]}, "structure": {"cell": {"a": 8.571, "b": 4.964, "c": 16.204, "beta": 110.28}, "sites": [["Mn", "4e", 0.2421, 0.2517, 0.4895], ["H", "4e", 0.1583, 0.0638, 0.7366], ["H", "4e", 0.1935, 0.615, 0.7451], ["H", "4e", 0.3087, 0.7227, 0.3245], ["H", "4e", 0.4151, 0.7361, 0.2253], ["S", "4e", -0.0031, 0.7436, 0.8835], ["S", "4e", 0.4721, 0.7399, 0.1063], ["O", "4e", 0.0308, 0.0292, 0.9013], ["O", "4e", 0.0965, 0.2395, 0.7189], ["O", "4e", 0.1162, 0.1273, 0.577], ["O", "4e", 0.1486, 0.584, 0.9011], ["O", "4e", 0.2609, 0.7222, 0.2605], ["O", "4e", 0.3168, 0.6132, 0.5667], ["O", "4e", 0.385, 0.132, 0.9074], ["O", "4e", 0.4571, 0.0447, 0.5808], ["O", "4e", 0.4829, 0.247, 0.7923]], "relaxed_in": "r²SCAN+U+rVV10 (U = 1.7 eV on Mn)", "starting_structure": "a calculated one from the Materials Project"}, "ground_state": {"method": "r²SCAN+U+rVV10", "program": "dft", "energy_above_hull_meV_per_atom": 0}, "notes_on_the_results": {"notes": ["By their coarse meshes of k-points, the list's energies can be several meV off.", "The lowest orders that were compared lie within 1 meV per magnetic atom of each other, so in this method the crystal would order only below about 10 K, if at all, unless other pairs of spins couple more strongly.", "The magnetic order is undecided, since the lowest states are too close to rank with confidence. One of them has a net moment of 2.5 μB per formula unit, and the values are for another. Spins are opposed in all of the Mn–Mn pairs at 4.94 Å and in half at 4.96 Å. The spins form alternating (1 0 −1) layers, 4.2 Å apart.", "This is the lowest state found from 14 collinear starts. The list's distances and energies, per Mn, are from rougher runs with fewer k-points, on the structure relaxed from parallel spins. With the full k-points, and relaxed only where that promised a gain, this state lies 0.2 meV per Mn below parallel spins. Relaxing this order promised next to no gain, so its structure is the one to which the parallel start relaxed. The gap depends on the order: in r²SCAN+U+rVV10 and on the same k-points, another state, with a net moment of 2.5 μB per formula unit, has a gap that is 0.17 eV narrower. In the rougher runs, an opposed order at −0.1 meV per Mn has a gap in r²SCAN+U+rVV10 that is 0.29 eV wider than parallel spins'. The list leaves out further states, from −0.2 up."]}}